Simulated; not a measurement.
{"title": "Be dissolved in ScAl", "series": ["Be in intermetallic compounds, on a host atom's site", "Guests in ScAl, on the Al site", "Guests in ScAl, on the Sc site"], "method": "Plane-wave PAW DFT in our DFT code, in a neutral periodic cell of the ideal crystal, of fixed size, at 0 K, with no zero-point energy or spin–orbit coupling. The learned potential PET-OMat-S 1.0 proposed starting structures, and gives none of the values. r²SCAN relaxed them with quicker settings: a 2×2×2 k-mesh, a smearing of 0.2 eV, coarser grids, larger cores for a host's late metals, and plane waves that fade out around 390 eV. r²SCAN's energies are single points at those structures, on a 5×5×5 mesh (interpolated from a coarser one) with that cutoff at 390 eV and a search for lower electronic and magnetic states, and are extrapolated from a smearing of 0.1 eV to none. PBEsol, RPBE and optB86b-vdW gave single points on the coarse mesh, with spin only where r²SCAN has moments and with those structures stretched to each one's own lattice, and take r²SCAN's correction for the mesh.", "definitions": "A solution energy is that of putting one guest atom in the crystal, and is positive where that costs energy. The guest comes from hexagonal close-packed Be. A removed host atom goes to a reservoir at either of two limits. Each is where the host meets that pure element (hexagonal close-packed Sc; face-centred cubic Al) or, if that comes first, where the other element's vacancies cost nothing. Each method has its own limits, which are named as in r²SCAN. These are outer bounds, which ignore antisites, the host's other compounds and any that the guest would form. A relaxation volume is by how much the defect would swell a free crystal, from the cell's pressure. The strain energy is roughly what that swelling would take off the solution energy, and hasn't been taken off. A route's highest saddle includes the making of any vacancy, and so is its activation energy in equilibrium, along its easiest direction. Routes and sites that aren't listed aren't compared, and may be lower.", "known_errors": "These solution energies haven't been checked against measurements. In compounds, activation energies were on average 51% off the measured ones, and 9 of 10 were too high. That misses our mark for the values. In tests, a final mesh 1.6 times as dense moved 9 solution energies by 0.03 eV on average (0.9% of their size, and 0.06 eV at most). Cells of twice the size moved 15 solution energies by 0.05 eV on average (1.4% of their size, and 0.19 eV at most). VASP in our DFT code's place moved 9 solution energies by 0.01 eV on average (0.3% of their size, and 0.03 eV at most).", "doubts": ["Some of these results are doubtful; see the notes after them."], "host": {"name": "ScAl", "structure": "CsCl type", "space_group": "Pm-3m (221)", "r²SCAN lattice constants, Å": [3.371, 3.371, 3.371], "r²SCAN bulk modulus, GPa": 81, "supercell": "108 sites, at least 14.3 Å from their images", "formation energy, eV per atom": {"r²SCAN": -0.49, "PBEsol": -0.47, "RPBE": -0.43, "optB86b-vdW": -0.48}, "r²SCAN mean Bader charges, e": {"Sc": 1.28, "Al": -1.28}, "r²SCAN chemical potentials, in eV from the pure elements'": {"Sc-rich": {"Sc": 0.0, "Al": -0.98}, "Al-rich": {"Sc": -0.98, "Al": 0.0}}}, "sites": {"on the Sc site": {"solution energy, eV": {"against pure Sc": {"r²SCAN": 1.7, "PBEsol": 1.68, "RPBE": 1.52, "optB86b-vdW": 1.65}, "Sc-rich": {"r²SCAN": 1.7, "PBEsol": 1.68, "RPBE": 1.52, "optB86b-vdW": 1.65}, "Al-rich": {"r²SCAN": 0.71, "PBEsol": 0.75, "RPBE": 0.66, "optB86b-vdW": 0.7}}, "agreement": "r²SCAN, PBEsol, RPBE and optB86b-vdW put its value against pure Sc from 1.52 to 1.70 eV, a spread of 11% of r²SCAN's value.", "in r²SCAN": {"guest's nearest atoms' distances, Å": {"Al": [2.59, 2.6, 2.6, 2.6, 2.6, 2.6, 2.61, 2.61]}, "guest's Bader charge, e": 0.01, "guest's Bader volume, Å³": 11.0, "guest's moment, μB": 0.0, "relaxation volume, Å³": -9.9, "those distances in the perfect crystal, Å": {"Al": [2.92, 2.92, 2.92, 2.92, 2.92, 2.92, 2.92, 2.92], "Sc": [3.37, 3.37, 3.37, 3.37, 3.37, 3.37]}, "guest's distance from the site, Å": 0.02, "largest move of a host atom, Å": 0.33, "strain energy of the fixed cell, eV": 0.01, "atoms around the guest (x y z from it, Å)": "Al -1.50 -1.49 1.50; Al -1.50 -1.49 -1.51; Al 1.51 -1.49 1.50; Al 1.51 -1.49 -1.51; Al -1.49 1.52 1.50; Al -1.49 1.52 -1.50; Al 1.51 1.52 1.49; Al 1.50 1.51 -1.50; Sc 0.01 -3.42 0.00; Sc -3.43 0.02 -0.01; Sc 0.01 0.02 3.43; Sc 0.01 0.02 -3.45; Sc 3.45 0.02 0.00; Sc 0.01 3.47 0.00"}}, "on the Al site": {"solution energy, eV": {"against pure Al": {"r²SCAN": 0.75, "PBEsol": 0.78, "RPBE": 0.73, "optB86b-vdW": 0.76}, "Sc-rich": {"r²SCAN": -0.23, "PBEsol": -0.16, "RPBE": -0.13, "optB86b-vdW": -0.19}, "Al-rich": {"r²SCAN": 0.75, "PBEsol": 0.78, "RPBE": 0.73, "optB86b-vdW": 0.76}}, "agreement": "r²SCAN, PBEsol, RPBE and optB86b-vdW put its value against pure Al from 0.73 to 0.78 eV, a spread of 7% of r²SCAN's value.", "in r²SCAN": {"guest's nearest atoms' distances, Å": {"Sc": [2.84, 2.84, 2.84, 2.84, 2.84, 2.84, 2.84, 2.84], "Al": [3.38, 3.38, 3.38, 3.38, 3.38, 3.38]}, "guest's Bader charge, e": -0.89, "guest's Bader volume, Å³": 18.4, "guest's moment, μB": 0.0, "relaxation volume, Å³": -6.2, "those distances in the perfect crystal, Å": {"Sc": [2.92, 2.92, 2.92, 2.92, 2.92, 2.92, 2.92, 2.92], "Al": [3.37, 3.37, 3.37, 3.37, 3.37, 3.37]}, "guest's distance from the site, Å": 0.0, "largest move of a host atom, Å": 0.08, "strain energy of the fixed cell, eV": 0.0, "atoms around the guest (x y z from it, Å)": "Sc 1.64 -1.64 1.64; Sc -1.64 -1.64 1.64; Sc -1.64 -1.64 -1.64; Sc -1.64 1.64 1.64; Sc 1.64 -1.64 -1.64; Sc 1.64 1.64 -1.64; Sc 1.64 1.64 1.64; Sc -1.64 1.64 -1.64; Al 0.00 -3.38 0.00; Al -3.38 0.00 0.00; Al 0.00 0.00 3.38; Al 3.38 0.00 0.00; Al 0.00 3.38 0.00; Al 0.00 0.00 -3.38"}}}, "compared": {"Sc-rich": {"lowest of these sites": {"r²SCAN": "Al site", "PBEsol": "Al site", "RPBE": "Al site", "optB86b-vdW": "Al site"}, "each route's highest saddle over the guest on its lowest site, eV": {"by Sc vacancies": {"r²SCAN": 4.65, "PBEsol": 4.55, "RPBE": 3.96, "optB86b-vdW": 4.34}, "by Al vacancies": {"r²SCAN": 3.27, "PBEsol": 3.23, "RPBE": 2.84, "optB86b-vdW": 3.03}}, "lowest of these routes": {"r²SCAN": "by Al vacancies", "PBEsol": "by Al vacancies", "RPBE": "by Al vacancies", "optB86b-vdW": "by Al vacancies"}}, "Al-rich": {"lowest of these sites": {"r²SCAN": "Sc site", "PBEsol": "Sc site", "RPBE": "Sc site", "optB86b-vdW": "Sc site"}, "each route's highest saddle over the guest on its lowest site, or in a pair with a vacancy where that lies lower, eV": {"by Sc vacancies": {"r²SCAN": 1.74, "PBEsol": 1.78, "RPBE": 1.44, "optB86b-vdW": 1.55}, "by Al vacancies": {"r²SCAN": 4.3, "PBEsol": 4.19, "RPBE": 3.78, "optB86b-vdW": 4.05}}, "such a pair's depth under the lowest site, with its vacancy paid for and with no clusters, eV": {"on Sc sites": {"r²SCAN": -0.07, "PBEsol": -0.16, "RPBE": 0.0, "optB86b-vdW": 0.0}}, "lowest of these routes": {"r²SCAN": "by Sc vacancies", "PBEsol": "by Sc vacancies", "RPBE": "by Sc vacancies", "optB86b-vdW": "by Sc vacancies"}}}, "notes_on_the_results": {"doubts": ["In r²SCAN the guest and a vacancy on the Sc sites still repel by 0.42 eV when 4.77 Å apart. If that comes from the cell's size, that site's solution, binding and activation energies are off by up to as much.", "The route by Sc vacancies has doubts, which its own record lists.", "The route by Al vacancies has doubts, which its own record lists."]}, "run_times": ["r²SCAN relaxation of the perfect supercell, in our DFT code (108 atoms): 83 s on 16 vCPUs (AMD EPYC).", "r²SCAN single points at the full cutoff, on the fine mesh with a search for lower electronic states, and on the coarse mesh, in our DFT code, 3 runs (108 atoms): 26 to 32 s each on one H100.", "single points in PBEsol, RPBE, optB86b-vdW, in our DFT code, 3 runs (108 atoms): 10 to 13 s each on one H100.", "relaxations of a reference crystal or molecule in each functional, in our DFT code, 8 runs (1 to 2 atoms): 5 to 22 s each on 8 vCPUs (AMD EPYC, Intel Xeon).", "a search for single sites' forms with the learned potential PET-OMat-S 1.0, which only proposes structures, 2 runs (108 atoms): 30 to 32 s each on 4 vCPUs (Intel Xeon).", "r²SCAN relaxations of one site, in our DFT code, 2 runs (108 atoms): 77 to 94 s each on 8 vCPUs (AMD EPYC 9755)."]}